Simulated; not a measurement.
{"formula": "BaMg2As2", "space_group": "P-3m1", "property": "point defect", "of": {"defect": "As vacancy"}, "method": {"name": "r²SCAN+rVV10 supercell at one k-point, searched from several starting structures in PBEsol, corrected for its size, and set against HSE06's band edges", "program": "VASP 6.6.1, with our DFT code for the band edges and the permittivity, and pydefect 0.10.1 for the correction", "known_error": "Seven anion vacancies' levels were 0.6 eV from measured ones on average; formation energies were 0.5 eV off for Schottky and Frenkel pairs, nearly all in halides, and a like calculation of neutral oxygen vacancies was 0.8 eV off."}, "notes": ["Charges from +3 to +1 were calculated, in a supercell of 50 atoms whose images lie 10.9 Å apart. There, at one mean-value k-point, away from Γ, VASP relaxed six defect structures with PBEsol, and then, with r²SCAN+rVV10, the best at each charge that the defect held. A relaxation stops, often at its first step in the second functional, once it is predicted to gain under 4 meV more in the first or 8 meV in the second, and that gain is counted. One that runs out of steps may have up to 50 meV left. The size correction (after Kumagai and Oba) uses a static permittivity of 13.5 to 15.6 by axis.", "The remaining notes are on the crystal's structure and ground state.", "The gap in r²SCAN+rVV10 is typically 20 to 30% too narrow, by our tests."], "caution": "Some of these results are doubtful; see the notes after them.", "structure": {"cell": {"a": 4.47, "c": 7.724}, "sites": [["Ba", "1a", 0, 0, 0], ["Mg", "2d", "1/3", "2/3", 0.3772], ["As", "2d", "1/3", "2/3", 0.7265]], "relaxed_in": "r²SCAN+rVV10", "starting_structure": "a calculated one from the Materials Project"}, "values": {"host_band_gap_eV": 1.67, "stable_charges": [2, 1, 0], "further_charges_may_be_stable": true, "transition_levels": [{"charges": "+2/+1", "above_valence_band_eV": 0.43, "below_conduction_band_eV": 1.24}, {"charges": "+1/0", "above_valence_band_eV": 1.64, "below_conduction_band_eV": 0.03, "kind": "shallow donor"}], "formation_energy_with_fermi_level_at_valence_band_top_eV": {"+3": -0.31, "+2": -0.43, "+1": 0.01, "0": 1.65}, "formation_energy_with_fermi_level_in_mid_gap_eV": 0.84, "growth_for_these_energies": {"favours_the_defect": "most", "chemical_potentials_from_elements_at_0_K_eV": {"As": -2.58}, "in_equilibrium_with": ["elemental Mg", "solid Ba₂MgAs₂ (structure by analogy)"]}, "opposite_growth": {"chemical_potentials_from_elements_at_0_K_eV": {"As": -0.05}, "in_equilibrium_with": ["solid BaAs₃ from the Materials Project", "solid MgAs₄ from the Materials Project"], "adds_to_formation_energy_eV": 2.54}, "unpaired_electrons": {"+2": 1, "+1": 0}, "capture_of_a_carrier": {"charge_before": 2, "captures": "electron", "zero_phonon_line_eV": 1.24, "relaxation_energy_eV": 0.37, "mean_phonon_energy_meV": 23, "huang_rhys_factor": 15.6, "classical_barrier_to_nonradiative_capture_eV": 0.52, "emission_peak_if_radiative_eV": 0.87, "emission_width_at_300_K_eV": 0.33}}, "ground_state": {"method": "r²SCAN+rVV10", "program": "our DFT code", "energy_above_hull_meV_per_atom": 0, "magnetic_order": "none"}, "notes_on_the_results": {"notes": ["Aligned by the mean electrostatic potential, HSE06's valence-band top lies 0.21 eV below r²SCAN+rVV10's, and its conduction-band bottom 0.11 eV above r²SCAN+rVV10's, whose gap is 1.35 eV with the supercell's settings. Unless it is said below, a deep level stays put while those edges move, so its depth changes by that edge's shift.", "The level (+1/0) is shallow: no supercell had that charge, and a hydrogen-like model with a calculated band mass of 0.38 free-electron masses binds it by roughly 0.026 eV.", "At a charge of +2, with one unpaired electron and 50% of the atoms' spin on three Ba, three As and one Mg, its 4 nearest Mg (at first 2.70 Å away) move by up to 0.3 Å outwards. At a charge of +1, its 4 nearest Mg (at first 2.70 Å away) move about 0.05 Å outwards.", "At a charge of +2 the defect can capture an electron from the conduction-band bottom, which frees 1.24 eV. The atoms then move, by 2.4 amu^½ Å in mass-weighted distance, and give 0.37 eV to phonons, so the emission peaks at 0.87 eV. Of that relaxation, 0.12 eV is the correction for the cell's size, mostly for the ions' polarisation beyond it. The motion and its forces are only those within the cell. By the forces that set off that motion, the phonons' mean energy is 23 meV, and so the Huang–Rhys factor is 16. That makes the band 0.22 eV wide at half its height in the cold, and 0.33 eV at 300 K. The two states' parabolas cross 0.52 eV up, which is the classical barrier to capture without light. Any error in HSE06's gap passes into these energies. Stiff modes rule the phonons' mean energy, so the Huang–Rhys factor is a lower bound. In our tests in GaN, this method's emission peaks were 0.15 to 0.9 eV too low.", "No run was made at a charge of 0, so a deeper state there isn't ruled out. No run was made at a negative charge, since the search stops where PBEsol shows no level of the defect's own for more electrons, so such a state isn't ruled out. No search was made for a distortion that traps its electron on the host's atoms, and one so light is taken to stay free.", "With the Fermi level less than 0.21 eV above the valence-band top its energy is below zero, so it would form until it had pushed the Fermi level back."]}, "run_times": {"this_property": ["Our DFT code, r²SCAN single point, 2 runs (5 atoms): 5 s (75 k-points) and 10 s (375 k-points) on 4 vCPUs (AMD EPYC).", "Our DFT code, r²SCAN single point with band energies, 4 runs (5 atoms): from 6 s (75 k-points, bands at 12 k-points) to 11 s (75 k-points, bands at 68 k-points) on 4 vCPUs (AMD EPYC), summing to 33 s.", "Our DFT code, HSE06 single point with band energies (5 atoms, 144 k-points, bands at 1 k-point): 24 s on 16 vCPUs (AMD EPYC).", "Our DFT code, r²SCAN DFPT Γ-point phonons, permittivity and Born charges with their ground state (5 atoms, 144 k-points, 320-point k-mesh for the density and further k-points of its own for the field's response): 25 s on 16 vCPUs (AMD EPYC).", "pydefect, finite-size charge corrections, 11 runs: 2 to 3 s each on 4 vCPUs, summing to 28 s.", "Its runs, timed or not, include those on the perfect crystal, and any on an element, but not those behind its hull of competing phases."]}}